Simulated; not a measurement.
{"formula": "TiMnNiGa", "space_group": "F-43m", "property": "optical response and colour of a metal", "method": {"name": "r²SCAN", "program": "dft", "known_error": "In our tests on 21 metals, its reflectance near 633 nm missed the measured one by 4 percentage points in the median, but by 19 to 28 in copper, TiN and AuAl₂, and in an earlier test by 38 in VN."}, "notes": ["The spectrum is that of independent particles, without local fields or spin–orbit coupling. The free electrons' damping isn't calculated, but taken as 0.1 eV. The transitions between bands are smeared by 0.1 eV, and their lifetimes, which would smooth peaks and dips, are left out.", "A reflectance is a flat surface's at normal incidence, and the colour is that of its mirror reflection in daylight. They and ε are means over polarisations. The film is free-standing and has that mean ε, and the sunlight is AM1.5G. The sphere is far smaller than the wavelength, and a value for a range is a mean over photon energy.", "These are the figures of the magnetic order that is given, and can change much with that order. The plasma energy and colour can be far off if the moments are false. Its magnetic order, with its orbitals, has less symmetry than the structure, and so adds to any difference between polarisations. Domains, or warmth, would average that part out.", "The lowest plasmon is taken as the first energy at which ε₁ rises through zero with an ε₂ under 2, or under 5 if that zero is sharp. The strongest peak of energy loss can lie far higher. Over 8 eV ε₁ often grazes zero, so the plasmon can be many eV wide, and another zero could have counted. Its energy hasn't been tested against measurement.", "The remaining notes are on the crystal's structure and ground state.", "r²SCAN can give a metal moments that are too large, or that the real one lacks, and can choose the wrong order."], "caution": "The crystal's structure or ground state is in some doubt; see the notes after the results.", "values": {"unscreened_plasma_energy_of_free_electrons_eV": 2.14, "lowest_plasmon_eV": 15.81, "interband_onset_eV": null, "reflectance_percent": {"450 nm": 53, "550 nm": 52, "633 nm": 56, "650 nm": 56}, "permittivity_at_633_nm": {"ε1": 1.7, "ε2": 24}, "interband_ε2": {"0.5 eV": 52, "0.75 eV": 50, "1 eV": 42, "1.25 eV": 27, "1.5 eV": 21, "2 eV": 23, "3 eV": 15, "5 eV": 9.6}, "colour_CIELAB": {"L*": 78, "a*": 3, "b*": 1, "C*": 3}, "sunlight_absorbed_by_an_opaque_piece_percent": 44, "daylight_through_a_10_nm_film_percent": 22, "width_of_hyperbolic_range_eV": null, "absorption_of_a_small_sphere_in_water_um2_per_um3": {"400 to 700 nm": 14, "700 to 1350 nm": 5.1}, "mean_interband_ε2_from_800_to_2500_nm": 37}, "structure": {"cell": {"a": 5.968}, "sites": [["Ti", "4a", 0, 0, 0], ["Mn", "4c", 0.25, 0.25, 0.25], ["Ni", "4d", 0.75, 0.75, 0.75], ["Ga", "4b", 0.5, 0.5, 0.5]], "relaxed_in": "r²SCAN", "starting_structure": "a calculated one from the Open Quantum Materials Database"}, "ground_state": {"method": "r²SCAN", "program": "dft", "energy_above_hull_meV_per_atom": 131, "magnetic_order": "antiferromagnetic"}, "notes_on_the_results": {"notes": ["The mean ε₁ first rises through zero at 0.58 eV, but with an ε₂ of 51 that is too damped to count as a plasmon. The lowest zero that is sharp, or has little loss, is the plasmon at 15.81 eV.", "The mean ε₂ of the transitions between bands is already over 1 at 0.3 eV, the lowest energy that is looked at, so no onset is given. A clear window, in which it stays under 1 just above the plasmon, is looked for only where the plasmon lies under 5 eV.", "At 633 nm, depending on the polarisation, the reflectance runs from 54 to 57%, a contrast of 3 points.", "The absorption of a small sphere of it in water has no strong, clear peak between 0.5 and 5 eV, but rises to 56 μm² per μm³ by 5 eV. The sphere's plasmon needs ε₁ near −3.5 and a small ε₂.", "From 0.55 eV to 1.07 eV, ε₁ is negative for one polarisation and positive for another, and that is the widest of several such stretches. But to count as hyperbolic it has to be larger in size than ε₂ in both, and no such range is 0.05 eV wide. Within that stretch it comes nearest at 0.68 eV, where ε is −13 + 58i along c and 16 + 48i along b.", "The order of its spins splits polarisations that the structure makes alike, so its contrast between polarisations and any hyperbolic range may owe something to that order, and aren't given as values.", "The remaining notes are on the crystal's structure and ground state.", "In its magnetic order, a distortion strains the crystal by up to 1.7%, which is averaged out in the structure that is given."]}, "run_times": {"this_property": ["r²SCAN single point with independent-particle optics (8 atoms, 768 k-points, 384-point k-mesh for the optics, 123 bands, k·p interpolation between the k-points, spin-polarised): 3.2 min on 4 vCPUs (AMD EPYC)."]}}